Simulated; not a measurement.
{"material": "amorphous Sm₀.₇Mg₀.₃O₁.₃₅ on GaN", "family": "amorphous insulators on GaN and silicon carbide", "design": {"channel": "GaN", "host": "Sm", "guest": "Mg", "share": 0.3, "nitrogen": 0}, "what": "band alignment of amorphous Sm₀.₇Mg₀.₃O₁.₃₅ on GaN(0001)", "method": "The line-up is the mean of 10 stacks in r²SCAN, and the insulator's edges are the median of 6 vibrating cells in dielectric-dependent PBE0. All were quenched with the learned potential PET-MAD. The channel's edges are HSE06's, with spin–orbit coupling. The code is our DFT code, but for the channel's lattice and spin–orbit shift and the permittivity, which are VASP's. The interfaces are abrupt, with no interlayer. A stack has a gap if r²SCAN gives it over 0.3 eV at its one k-point. The others are averaged in, and the barriers are unsound if they are the majority. The optical permittivity is from r²SCAN in VASP.", "check_against_measurements": {"summary": "Barriers for holes were compared with 18 photoemission values from three groups, mostly of simple oxides on GaN. A change of insulator within one group's values was 0.63 eV off, against 1.03 eV for predicting no change, but among the metal oxides alone it was hardly better than predicting no change. Barriers for electrons failed the same check (1.6 eV off, no better than no change), and oxynitrides, the interface's own dipole and the other properties are unchecked.", "properties": {"barrier for holes": {"bar": "missed, with an error in a change of 0.63 eV, where 0.5 was allowed and predicting no change gives 1.03", "least_change_taken_as_resolved": "0.65 eV"}}, "failed": {"barrier for electrons": "an error in a change of 1.63 eV, against a bar of 0.50 and 1.60 for predicting no change"}}, "known_limit": "Against 12 measured cases on GaN and SiC, ten of this method's conduction edges were within about 0.8 eV, as often high as low. MgO's was about 3 eV too low, and that of an oxide of Al and Ti 1.5 eV too high. So a change in the barrier for electrons between insulators was no better than predicting none. Where our DFT code holds a lanthanide's 4f shell in the core, it uses pslibrary's PAW files with an added f projector. That projector was set by agreement with VASP, so a repeat in VASP isn't wholly independent.", "caveats": ["The learned potential treated Sm as Y. DFT has Sm with its 4f shell in the core, so the edges leave out any 4f levels.", "By our own rule, a cell is partly crystallised if its cations' strongest Bragg peak is over half a perfect crystal's. Glassy ones have 0.15 to 0.4 of it, and some lie between.", "The hybrid's gaps of these glasses can miss those of real films by about 2 eV either way. Silica's is 9.9 eV against a measured 8.9 (Afanas'ev and Stesmans, 2000), and MgO's barriers on GaN are 2.3 eV for holes and 0.1 for electrons, against a measured 1.2 and 2.8 (Supardan and colleagues, 2019)."], "percent_of_stacks_with_a_gap": 100.0, "channel_gap_ev": 3.154, "values": {"electron_barrier_ev": 1.079, "hole_barrier_ev": 1.089, "insulator_gap_ev": 5.322, "density_g_cm3": 6.205, "optical_permittivity": 3.745}, "standard_errors_of_sampling": {"electron_barrier_ev": 0.127, "hole_barrier_ev": 0.113, "insulator_gap_ev": 0.125, "density_g_cm3": 0.046, "optical_permittivity": 0.022}, "partly_crystallised_but_counted_with_the_rest": {"stacks": "0 of 10", "cells_of_the_glass": "0 of 6"}, "definitions": "The barrier for holes is the channel's valence edge less the insulator's, and that for electrons is the insulator's conduction edge less the channel's. By our own rule, the glass's valence edge passes over one filled level for every 20 anions, which in oxides usually puts it 0.2 to 0.7 eV under the highest, and with nitrogen can put it further. Its conduction edge passes over up to as many empty levels that are spread over fewer than ten atoms.", "run_times": ["r²SCAN and HSE06 on the channel's crystal in our DFT code (4 atoms): 11 s on 16 vCPUs (Intel Xeon).", "melt, quench and vibrations of the glass with PET-MAD, 6 runs (101 atoms): 1,497 to 2,161 s each on 4 vCPUs (AMD EPYC).", "r²SCAN relaxation of the glass in our DFT code, 6 runs (101 atoms): 133 to 347 s each on 16 vCPUs (Intel Xeon).", "levels of the glass in our DFT code, once with HSE06 and twice with dielectric-dependent PBE0, 6 runs (101 atoms): 343 to 809 s each on 16 vCPUs (Intel Xeon).", "melt and quench of the insulator on the channel with PET-MAD, 10 runs (285 atoms): 1,226 to 1,801 s each on 16 vCPUs (AMD EPYC, Intel Xeon).", "r²SCAN relaxation of the stack in our DFT code, 10 runs (375 atoms): 490 to 1,207 s each on 16 vCPUs (Intel Xeon)."]}